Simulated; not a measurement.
{"formula": "ZrTaS4", "space_group": "C2/m", "property": "relaxed structure and formation energy", "method": {"name": "r²SCAN+rVV10", "program": "dft", "known_error": "On layered crystals in our tests, it missed measured formation enthalpies by 0.08 eV per atom and volumes by 1.9% on average. Its competing phases and elements may have used any of our builds. Put on one zero, their energies agreed within 0.13 meV per atom in nine of ten, but about one magnetic run in fifty ended in another state."}, "notes": ["A learned potential took the relaxation's first steps, and DFT finished it. No distortion of lower symmetry was looked for, except any that an order of spins or orbitals brings, so the crystal may be unstable against one.", "The values with spin–orbit coupling rest on a further run, with no atom moved. All the others leave it out.", "The hull is built from a list of measured and predicted phases of these elements, in the same method. Most of those were relaxed by a learned potential and then loosely by DFT, which in a few left the potential's cell as it was.", "In our tests the cohesive energies of 22 transition metals missed by 0.4 eV per atom on average, and a compound carries its elements' errors in proportion.", "The states at the Fermi level are averaged over about 0.1 eV.", "A label such as S1 counts that element's sites, in the structure's order.", "The formation energy is relative to ω-Zr (lower in r²SCAN+rVV10 than its usual form), bcc Ta and orthorhombic S₈.", "Our list of phases has no other structure of this formula, so none was compared."], "structure": {"cell": {"a": 13.25, "b": 3.495, "c": 6.097, "beta": 116.99}, "sites": [["Zr", "2a", 0, 0, 0], ["Ta", "2d", 0, 0.5, 0.5], ["S", "4i", 0.1255, 0, 0.7813], ["S", "4i", 0.3729, 0, 0.6953]], "relaxed_in": "r²SCAN+rVV10", "before_relaxation": {"source": "a calculated one from the Alexandria database", "space_group": "C2/m", "cell": {"a": 14.354, "b": 3.512, "c": 6.114, "beta": 115.15}, "sites": [["Zr", "2a", 0, 0, 0], ["Ta", "2d", 0, 0.5, 0.5], ["S", "4i", 0.1152, 0, 0.7709], ["S", "4i", 0.3831, 0, 0.7045]]}}, "values": {"formation_energy_eV_per_atom": -1.459, "energy_above_hull_meV_per_atom": 43, "cohesive_energy_eV_per_atom": 5.9, "band_gap_eV": 0.0, "states_at_fermi_level_per_eV_per_atom": 0.36, "unenhanced_sommerfeld_coefficient_mJ_per_K2_per_mol_of_atoms": 0.84, "density_g_per_cm3": 5.28, "volume_Å3_per_atom": 20.97, "magnetic_order": "none", "formation_energy_with_spin_orbit_eV_per_atom": -1.457, "band_gap_with_spin_orbit_eV": 0.0, "states_at_fermi_level_with_spin_orbit_per_eV_per_atom": 0.36, "dimensions_of_bonding": 2, "is_polar": false, "nearest_neighbours_Å": {"Ta–S": 2.46, "Zr–S": 2.55}, "neighbours": {"Zr": "6 S (4 at 2.55 and 2 at 2.56 Å) [ZrS₆ octahedron, angles 87 to 93°]", "Ta": "6 S (2 at 2.46 and 4 at 2.48 Å) [TaS₆ octahedron, angles 87 to 93°]", "S1": "2 Ta at 2.48 Å and 1 Zr at 2.56 Å", "S2": "1 Ta at 2.46 Å and 2 Zr at 2.55 Å"}, "shortest_distances_of_other_pairs_Å": {"Zr–Zr": 3.5, "Ta–Ta": 3.5, "Zr–Ta": 3.51}, "lowest_mixture_of_other_formulas": [{"formula": "TaS2", "space_group": "P6_3/mmc", "share_of_atoms": 0.5, "formation_energy_eV_per_atom": -1.209, "structure_is_from": "the Materials Project"}, {"formula": "ZrS2", "space_group": "P-3m1", "share_of_atoms": 0.5, "formation_energy_eV_per_atom": -1.796, "structure_is_from": "the Materials Project"}], "energy_above_that_mixture_meV_per_atom": 43}, "notes_on_the_results": {"notes": ["Through its 6 S, Zr shares edges with 2 Zr and 4 Ta. Through its 6 S, Ta shares edges with 4 Zr and 2 Ta.", "The strongest bonds, judged by their lengths, form layers, and the shortest contact between those is S–S at 3.51 Å.", "No lower state came from starting with parallel or opposed spins."]}, "run_times": {"relaxation_and_ground_state": ["The learned potential PET-MAD, first guess at the structure, which DFT may not use (6 atoms): 19 s on 4 vCPUs (AMD EPYC).", "r²SCAN+rVV10 single point, 7 runs (6 atoms): from 7 s (240 k-points, light settings) to 14 s (64 k-points, spin-polarised) on 4 vCPUs (AMD EPYC), summing to 73 s.", "r²SCAN+rVV10 single point, 4 runs (12 atoms, spin-polarised, light settings): from 8 s (120 k-points) to 12 s (180 k-points) on 16 vCPUs (AMD EPYC), summing to 38 s.", "r²SCAN+rVV10 relaxation, 2 runs (6 atoms): 8 s (288 k-points, 8 steps) and 18 s (768 k-points, 6 steps) on 16 vCPUs (AMD EPYC).", "r²SCAN+rVV10 single point with band energies (6 atoms, 384 k-points, bands at 483 k-points): 9 s on 16 vCPUs (AMD EPYC).", "r²SCAN+rVV10 single point with density of states (6 atoms, 135 k-points, 1,080-point k-mesh for the density of states): 7 s on 16 vCPUs (AMD EPYC).", "r²SCAN+rVV10+SOC single point with density of states (6 atoms, 135 k-points, 1,080-point k-mesh for the density of states): 14 s on 16 vCPUs (AMD EPYC).", "Together these used 31 vCPU-minutes."]}}